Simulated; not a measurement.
{"material": "amorphous SiO₂/largely crystalline HfO₂ with an oxide layer of 75% Tb and 25% P", "family": "dipole layers between amorphous silica and largely crystalline hafnia", "design": {"dopant": "Tb", "codopant": "P", "share": 25}, "added_cations_1e14_per_cm2": {"P": 1.81, "Tb": 5.44}, "method": "Learned potentials made this structure. NEP89 quenched the two films, and PET-MAD relaxed them, and then, with every mass set to 25 u, melted the middle of the stack at 5000 K, held it at 3200 K for 4.5 ps, cooled it to 1400 K in 9 ps and then to 100 K, and relaxed it. r²SCAN in our DFT code at 500 eV (PAW, Γ point, dipole correction) then relaxed it for up to 12 steps, towards 0.12 eV/Å. Atoms tagged 0 stayed where the potentials put them, and those tagged 2 moved as one body. The undoped stacks' and crystalline oxides' values were calculated beforehand in our DFT code, with the same PAW files. A threshold shift is the vacuum step of a blank, which is the same stack with a layer of HfO₂, less this stack's. The learned potential is poor for open 4f shells, so it melted Y in place of Tb, and only the DFT relaxation tells the two apart. There Tb is trivalent, with its 4f electrons held in the core, so their levels are left out of the gap. In trials with P alone, no chain of bonds joined the silica to the hafnia in 3 of 16 cells. The shift of such a cell is that of two separate faces with the oxide between them, and not of a bonded gate stack.", "check_against_measurements": "This method missed its check: for six elements, differences between mean shifts were 0.32 V off, where 0.25 was allowed and predicting no change gives 0.44. That supports a large change's direction, and not its size. The other quantities are unchecked. No measured shift was compared for P. No measured shift was compared for Tb.", "limits": "There is no silicon channel, gate metal or fixed charge, and the layer was put at the interface by hand. The potentials have no explicit long-range electrostatics. PET-MAD's energies favour large dipoles more than r²SCAN's do, so it probably exaggerates differences between layers. The slab's free faces can set its gap. The melt's height is fixed by an assumed volume for each oxide, which the added thickness mostly repeats.", "note": "This is one small glass. Its step scatters from glass to glass by 0.6 to 1.2 V, depending on the layer, so only the mean of many is a prediction. A state's shares are as our DFT code divides it among the atoms, and another division would give other shares.", "caution": "Some of these results are doubtful; see the notes after them.", "zero_of_the_shifts": "The blank only adds HfO₂ to HfO₂, which should shift nothing, yet its vacuum step lies 0.26 ± 0.05 V from that of the stack with no layer, for an unknown cause. So the zero of these shifts is unsure by about that much, and those from the blank were mostly more negative than the measured ones.", "threshold_shift_of_all_cells_V": {"mean": -0.314, "standard_error": 0.079, "cells": 126, "mean_from_the_stack_with_no_layer": -0.048}, "left_out_of_the_mean_because": "the gap was under 0.2 eV", "r2SCAN": {"vacuum_step_hafnia_less_silica_eV": -1.392, "slab_gap_eV": 0.031, "highest_filled_state_shares": {"O": 0.85, "Si": 0.14, "Hf": 0.0, "Tb": 0.0, "P": 0.0}, "lowest_empty_state_shares": {"O": 0.83, "Si": 0.14, "Hf": 0.02, "Tb": 0.01, "P": 0.0}, "threshold_shift_V": 0.366, "largest_force_left_eV_per_angstrom": 0.069, "dopants": {"P": {"effective_coordination_number": 3.97, "oxygen_bond_angstrom": 1.535, "share_of_its_oxygens_on_Si": 0.12, "share_of_its_oxygens_on_Hf": 0.38}, "Tb": {"effective_coordination_number": 6.27, "oxygen_bond_angstrom": 2.311, "share_of_its_oxygens_on_Si": 0.25, "share_of_its_oxygens_on_Hf": 0.61}}, "Si_O_Si_bridges": 45, "oxygens_on_one_Si": 6, "O_O_bonds": 0}, "structure_from_the_learned_potentials": {"cell_angstrom": [10.5, 10.5, 29.0], "elements": "O Si O Si O O O O O O Si O Si O O O O Si O Si O O O Si O O Si O O O O Si Si Si O O Si O Si O O O O O O O Si Si Si O Si O Si Si O Si O O O O Si O Si Si O O O O O O Si O O Hf O O O O O O O Hf O O Hf O O Hf Hf Hf Hf O O O O O Hf O O O O O Hf O Hf Hf Hf O Hf O Hf Hf O O O Hf O Hf Hf O O O O Hf O O O O O O Hf O O Hf O O Hf O O Hf Hf O O O O Tb Tb O O O P O O Tb O O Tb Tb O O O O P Tb O O", "tags": "1000110001011011010110111001100111110001110011100010011110000100000001001121121222111222111222112121122121211221121121122122122221122211211222111111111111111111111111", "positions_angstrom": [[1.139, 2.794, 10.459], [8.499, 0.38, 6.361], [6.005, 5.307, 7.953], [9.253, 5.872, 6.896], [6.751, 2.743, 11.884], [5.107, 4.594, 12.872], [2.183, 1.842, 8.142], [8.112, 10.235, 7.804], [0.698, 2.908, 6.221], [6.045, 9.267, 9.569], [9.8, 2.844, 7.068], [9.022, 6.32, 10.844], [0.992, 1.652, 9.304], [5.594, 0.103, 7.335], [3.089, 4.679, 14.714], [8.34, 0.662, 11.293], [1.512, 9.627, 7.81], [5.891, 9.296, 11.216], [10.091, 1.973, 8.405], [9.435, 7.396, 9.687], [2.552, 4.374, 12.084], [7.318, 10.379, 5.349], [6.72, 1.264, 9.454], [3.565, 4.997, 13.198], [5.704, 0.355, 11.653], [7.854, 5.862, 6.064], [1.434, 7.113, 6.047], [7.299, 8.802, 11.874], [2.702, 8.686, 9.768], [1.994, 0.681, 5.781], [9.397, 4.352, 7.435], [1.26, 9.12, 10.622], [8.642, 9.572, 11.291], [1.167, 3.498, 11.943], [9.692, 6.681, 13.477], [4.676, 8.455, 11.838], [5.011, 2.874, 6.146], [5.503, 6.865, 5.846], [4.252, 7.87, 5.854], [8.672, 8.815, 9.836], [3.533, 8.917, 14.328], [1.064, 0.214, 10.093], [9.069, 6.907, 8.16], [4.816, 9.271, 5.138], [0.485, 7.813, 9.936], [3.327, 6.662, 13.196], [6.583, 3.863, 13.107], [2.5, 8.381, 8.202], [2.096, 2.129, 6.537], [8.59, 2.023, 6.339], [3.442, 8.269, 12.846], [5.71, 4.23, 5.565], [5.738, 3.947, 8.83], [9.21, 5.609, 12.336], [7.792, 4.929, 12.782], [6.866, 1.358, 11.091], [10.367, 4.458, 12.121], [1.685, 7.072, 7.666], [0.053, 6.23, 5.928], [9.991, 10.393, 6.055], [1.025, 9.971, 6.28], [6.612, 3.227, 14.59], [6.66, 10.376, 8.516], [6.28, 5.552, 6.352], [3.852, 8.416, 7.321], [5.303, 1.534, 5.264], [3.381, 3.003, 6.112], [5.571, 2.79, 7.691], [1.128, 8.597, 5.452], [1.224, 2.373, 13.114], [5.718, 0.02, 5.712], [2.946, 6.941, 5.361], [8.89, 4.344, 15.693], [1.657, 1.795, 14.95], [6.443, 9.138, 22.042], [7.358, 0.78, 17.899], [1.76, 10.365, 20.119], [6.44, 3.891, 22.044], [0.824, 7.667, 15.544], [8.193, 3.565, 23.854], [8.193, 8.817, 23.855], [4.691, 5.006, 22.337], [4.539, 10.388, 20.313], [7.702, 2.475, 19.938], [0.851, 3.742, 18.144], [9.942, 9.14, 22.039], [1.199, 1.123, 23.802], [8.191, 10.254, 22.329], [0.603, 9.274, 16.94], [3.01, 6.006, 19.548], [8.295, 9.371, 18.333], [9.945, 1.165, 21.848], [4.693, 1.123, 23.801], [2.939, 3.892, 22.044], [1.362, 3.118, 16.311], [0.913, 2.311, 19.661], [4.693, 10.253, 22.33], [6.336, 9.118, 18.894], [1.19, 3.563, 23.862], [9.487, 2.809, 17.929], [6.168, 6.25, 18.126], [6.442, 6.416, 21.852], [2.941, 7.669, 23.434], [5.052, 2.376, 19.794], [2.941, 2.416, 23.429], [6.395, 7.249, 19.877], [9.942, 2.419, 23.43], [10.414, 5.442, 17.784], [3.043, 1.656, 19.666], [1.188, 8.816, 23.856], [1.192, 5.004, 22.337], [9.534, 1.559, 19.508], [2.989, 5.701, 17.566], [2.944, 1.169, 21.842], [8.242, 10.471, 20.222], [3.095, 9.176, 19.255], [4.688, 3.563, 23.858], [6.34, 0.766, 19.638], [7.844, 2.904, 16.287], [9.945, 3.888, 22.043], [8.185, 1.126, 23.799], [1.271, 5.056, 20.134], [1.198, 6.376, 23.806], [1.191, 10.256, 22.329], [8.288, 7.871, 19.795], [2.946, 6.419, 21.85], [2.94, 9.144, 22.047], [9.942, 6.415, 21.852], [8.194, 6.375, 23.807], [6.554, 10.3, 15.198], [6.42, 3.944, 19.454], [6.44, 1.166, 21.843], [4.693, 8.813, 23.855], [6.443, 7.667, 23.434], [3.621, 0.493, 18.104], [7.832, 5.262, 20.152], [9.942, 7.671, 23.431], [4.833, 5.109, 20.218], [1.728, 7.619, 19.468], [6.44, 2.418, 23.427], [8.194, 5.005, 22.334], [4.692, 6.373, 23.811], [4.33, 7.637, 19.794], [2.934, 3.303, 18.472], [10.212, 9.372, 11.708], [4.468, 10.172, 16.053], [0.131, 8.762, 13.738], [10.11, 0.003, 18.303], [2.555, 8.887, 17.219], [8.705, 9.817, 13.818], [5.971, 6.745, 16.648], [8.598, 1.305, 15.299], [0.865, 10.462, 15.28], [10.146, 6.67, 19.556], [9.796, 7.964, 17.75], [8.749, 9.471, 16.204], [3.042, 6.952, 15.774], [4.029, 3.744, 16.546], [7.347, 7.053, 16.114], [6.251, 3.517, 17.484], [5.022, 7.975, 16.599], [3.563, 1.628, 15.382], [8.081, 10.365, 15.105], [9.445, 6.331, 15.975], [2.003, 8.805, 12.174], [5.173, 5.685, 15.885]]}, "structure_after_r2SCAN": {"cell_angstrom": [10.5, 10.5, 29.0], "elements": "O Si O Si O O O O O O Si O Si O O O O Si O Si O O O Si O O Si O O O O Si Si Si O O Si O Si O O O O O O O Si Si Si O Si O Si Si O Si O O O O Si O Si Si O O O O O O Si O O Hf O O O O O O O Hf O O Hf O O Hf Hf Hf Hf O O O O O Hf O O O O O Hf O Hf Hf Hf O Hf O Hf Hf O O O Hf O Hf Hf O O O O Hf O O O O O O Hf O O Hf O O Hf O O Hf Hf O O O O Tb Tb O O O P O O Tb O O Tb Tb O O O O P Tb O O", "tags": "1000110001011011010110111001100111110001110011100010011110000100000001001121121222111222111222112121122121211221121121122122122221122211211222111111111111111111111111", "positions_angstrom": [[1.143, 2.813, 10.357], [8.499, 0.38, 6.361], [6.005, 5.307, 7.953], [9.253, 5.872, 6.896], [6.755, 2.7, 11.743], [5.228, 4.513, 12.738], [2.183, 1.842, 8.142], [8.112, 10.235, 7.804], [0.698, 2.908, 6.221], [6.085, 9.213, 9.501], [9.8, 2.844, 7.068], [9.112, 6.18, 10.747], [0.992, 1.632, 9.265], [5.594, 0.103, 7.335], [3.206, 4.503, 14.504], [8.317, 0.58, 11.328], [1.512, 9.627, 7.81], [5.906, 9.202, 11.127], [10.091, 1.973, 8.405], [9.455, 7.369, 9.68], [2.673, 4.272, 11.886], [7.318, 10.379, 5.349], [6.712, 1.251, 9.443], [3.672, 4.872, 13.007], [5.696, 0.256, 11.607], [7.854, 5.862, 6.064], [1.434, 7.113, 6.047], [7.241, 8.676, 11.863], [2.714, 8.691, 9.753], [1.994, 0.681, 5.781], [9.397, 4.352, 7.435], [1.257, 9.127, 10.566], [8.677, 9.501, 11.524], [1.269, 3.419, 11.84], [9.779, 6.585, 13.347], [4.683, 8.3, 11.615], [5.011, 2.874, 6.146], [5.503, 6.865, 5.846], [4.252, 7.87, 5.854], [8.675, 8.743, 10.003], [3.676, 8.759, 14.152], [1.117, 0.226, 10.065], [9.069, 6.907, 8.16], [4.816, 9.271, 5.138], [0.502, 7.8, 9.883], [3.409, 6.523, 13.025], [6.689, 3.783, 12.978], [2.5, 8.381, 8.202], [2.096, 2.129, 6.537], [8.59, 2.023, 6.339], [3.513, 8.13, 12.675], [5.71, 4.23, 5.565], [5.738, 3.947, 8.83], [9.312, 5.497, 12.22], [7.897, 4.836, 12.688], [6.872, 1.261, 11.066], [10.483, 4.366, 12.125], [1.685, 7.072, 7.666], [0.053, 6.23, 5.928], [9.991, 10.393, 6.055], [1.025, 9.971, 6.28], [6.805, 3.071, 14.431], [6.66, 10.376, 8.516], [6.28, 5.552, 6.352], [3.852, 8.416, 7.321], [5.303, 1.534, 5.264], [3.381, 3.003, 6.112], [5.571, 2.79, 7.691], [1.128, 8.597, 5.452], [1.387, 2.25, 12.955], [5.718, 0.02, 5.712], [2.946, 6.941, 5.361], [8.975, 4.065, 15.563], [1.916, 1.531, 14.693], [6.632, 8.782, 21.675], [7.432, 0.488, 17.441], [1.899, 10.042, 19.75], [6.629, 3.536, 21.676], [1.057, 7.41, 15.352], [8.382, 3.21, 23.487], [8.382, 8.461, 23.488], [4.88, 4.65, 21.97], [4.727, 10.058, 19.953], [7.898, 2.112, 19.532], [1.07, 3.448, 17.872], [10.13, 8.784, 21.672], [1.388, 0.767, 23.435], [8.38, 9.898, 21.962], [0.878, 8.99, 16.712], [3.186, 5.678, 19.229], [8.463, 9.046, 17.917], [10.134, 0.809, 21.481], [4.882, 0.767, 23.434], [3.128, 3.537, 21.677], [1.615, 2.817, 16.065], [1.126, 1.99, 19.336], [4.882, 9.897, 21.963], [6.518, 8.838, 18.529], [1.379, 3.207, 23.495], [9.681, 2.464, 17.614], [6.347, 5.932, 17.812], [6.631, 6.06, 21.485], [3.13, 7.313, 23.067], [5.242, 2.06, 19.503], [3.13, 2.06, 23.062], [6.522, 6.919, 19.561], [10.131, 2.063, 23.063], [10.544, 5.104, 17.408], [3.229, 1.375, 19.366], [1.376, 8.46, 23.489], [1.381, 4.648, 21.97], [9.767, 1.207, 19.232], [3.165, 5.401, 17.259], [3.133, 0.814, 21.475], [8.418, 10.134, 19.816], [3.279, 8.863, 18.964], [4.876, 3.208, 23.491], [6.508, 0.441, 19.289], [8.033, 2.494, 16.165], [10.134, 3.532, 21.676], [8.374, 0.77, 23.432], [1.422, 4.729, 19.749], [1.387, 6.02, 23.439], [1.379, 9.9, 21.962], [8.402, 7.557, 19.395], [3.135, 6.063, 21.482], [3.129, 8.788, 21.68], [10.13, 6.059, 21.485], [8.382, 6.019, 23.44], [6.715, 9.954, 14.817], [6.599, 3.619, 19.166], [6.629, 0.81, 21.476], [4.882, 8.457, 23.488], [6.632, 7.311, 23.067], [3.795, 0.248, 17.8], [8.064, 4.915, 19.793], [10.131, 7.316, 23.064], [5.039, 4.818, 19.859], [1.899, 7.299, 19.107], [6.629, 2.062, 23.06], [8.383, 4.649, 21.967], [4.881, 6.017, 23.444], [4.507, 7.319, 19.461], [3.15, 3.076, 18.244], [10.347, 9.389, 11.634], [4.676, 9.937, 15.816], [0.347, 8.586, 13.594], [10.224, -0.286, 17.936], [2.817, 8.621, 16.944], [8.839, 9.594, 13.39], [6.161, 6.48, 16.355], [8.699, 1.022, 14.926], [1.105, 10.226, 15.094], [10.291, 6.351, 19.222], [9.979, 7.685, 17.42], [8.978, 9.162, 15.732], [3.242, 6.72, 15.509], [4.234, 3.491, 16.26], [7.541, 6.87, 15.882], [6.41, 3.183, 17.214], [5.209, 7.698, 16.337], [3.827, 1.416, 15.096], [8.215, 10.083, 14.73], [9.616, 6.136, 15.662], [2.066, 8.696, 12.097], [5.412, 5.424, 15.558]]}, "notes_on_the_results": {"known_limit": "Where our DFT code holds a lanthanide's 4f shell in the core, it uses pslibrary's PAW files with an added f projector. That projector was set by agreement with VASP, so a repeat in VASP isn't wholly independent. "}, "run_times": ["melt and quench of 2 cells with the learned potential PET-MAD, 64 runs (166 atoms): 2,420 to 5,360 s each on 4 vCPUs (AMD EPYC, Intel Xeon).", "r²SCAN relaxation in our DFT code, 128 runs (166 atoms): 146 to 1,028 s each on 16 vCPUs (AMD EPYC, Intel Xeon).", "HSE06 single point in our DFT code, 4 runs (166 atoms): 544 to 955 s each on 16 vCPUs (AMD EPYC, Intel Xeon)."]}